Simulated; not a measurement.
{"formula": "La2Ge2Te", "space_group": "R-3m", "property": "orbital make-up of the electronic states", "method": {"name": "r²SCAN+rVV10, with Löwdin's projections of the states", "program": "our DFT code", "known_error": "In our tests on 61 crystals, our DFT code and VASP agreed within 0.05 eV on a centre and 1 point on a share nine times in ten, but another choice of orbitals often changes a share by 10 to 60% of itself, and typically moves a centre by 0.1 eV, or by 0.3 for an early metal's d and 0.7 for a metal's p."}, "notes": ["Our DFT code projects the states on free atoms' orbitals, made orthogonal by Löwdin's method, and our own script averages over energy, so counts and shares are approximate.", "A shell's centre is the mean energy of the middle 80% of its filled states, over all its element's atoms, and its marks are the means around their 10% and 90% points. Its count includes its share of the bonds, so a formally empty shell has one too.", "Energies are from the Fermi level, and states are counted down to −12 eV, or −17 for La 5d, Ge 4s, Ge 4p, Te 5s and Te 5p. A shell may have gaps between its marks, so its centre is a mean and needn't be a level. Weight in a distant band can pull a mark far out, and the centre too.", "Densities of states are of both spins, and are converged to about 5%, except beside narrow peaks and in dips. Those at the Fermi level are averaged over about 0.1 eV, so beside a steep edge they take in its tail.", "The rest of the states lies in shells that aren't named, such as most elements' outer s, or in no orbital, as between the atoms. Most metals' empty p shells aren't projected on, so their neighbours' counts and shares take in part of that weight.", "The d shell of La is wide enough to take in part of the neighbours' states, so its weight in the filled states and at the Fermi level can be too high.", "The f shell of La is empty in the free atom, so its count is mixed in from other states, and its weight in the filled states and at the Fermi level depends much on the projection.", "These states are calculated without spin–orbit coupling, which would split Te 5p."], "structure": {"cell": {"a": 4.412, "c": 24.803}, "sites": [["La", "6c", 0, 0, 0.4178], ["Ge", "6c", 0, 0, 0.1716], ["Te", "3a", 0, 0, 0]], "relaxed_in": "r²SCAN+rVV10", "starting_structure": "a calculated one from the Alexandria database"}, "values": {"filled_shells": {"La 5d": {"electrons_per_atom": 2.1, "centre_eV": null, "lower_mark_eV": null, "upper_mark_eV": -0.6}, "La 4f": {"electrons_per_atom": 0.2, "centre_eV": -1.93, "lower_mark_eV": -5.2, "upper_mark_eV": -0.3}, "Ge 4s": {"electrons_per_atom": 1.3, "centre_eV": -8.68, "lower_mark_eV": -11.1, "upper_mark_eV": -2.6}, "Ge 4p": {"electrons_per_atom": 2.7, "centre_eV": null, "lower_mark_eV": null, "upper_mark_eV": -1.0}, "Te 5s": {"electrons_per_atom": 1.6, "centre_eV": -11.87, "lower_mark_eV": -12.1, "upper_mark_eV": -11.7}, "Te 5p": {"electrons_per_atom": 4.4, "centre_eV": -3.57, "lower_mark_eV": -4.4, "upper_mark_eV": -2.6}}, "states_at_the_fermi_level_per_eV_per_atom": 0.41, "mean_states_per_eV_per_atom_in_ranges_from_the_fermi_level": {"−1.5 to 0 eV": 0.4, "−0.3 to 0 eV": 0.25, "0 to 0.3 eV": 0.43, "0 to 1.5 eV": 0.79}, "shares_at_the_fermi_level_percent": {"La 5d": 52, "Ge 4p": 24, "La 4f": 12, "Ge 4s": 4, "Te 5p": 4, "the rest": 4}, "states_at_the_fermi_level_per_eV_per_atom_of_its_element": {"La 5d": 0.54, "La 4f": 0.12, "Ge 4s": 0.037, "Ge 4p": 0.25, "Te 5s": 0.007, "Te 5p": 0.074}}, "ground_state": {"method": "r²SCAN+rVV10", "program": "our DFT code", "energy_above_hull_meV_per_atom": 0, "magnetic_order": "none"}, "notes_on_the_results": {"notes": ["Part of La 5d lies far down, among the s bands, which pull its lower mark down to −8.5 eV, and can pull its centre too, which comes out at −2.81 eV, so neither is given as a value.", "Part of Ge 4p lies far down, among the s bands, which pull its lower mark down to −7.8 eV, and can pull its centre too, which comes out at −3.30 eV, so neither is given as a value.", "Within 1.5 eV of the Fermi level the density of states, per eV and atom and averaged over about 0.1 eV, is highest (2.03) at the upper end of that range. Within 1.5 eV of the Fermi level it is lowest (0.18) at −0.25 eV.", "The remaining notes are on the crystal's structure and ground state.", "The crystal's relaxation began in space group C2/m with 5 atoms in the primitive cell, and ended within 0.03 Å of the higher symmetry of space group R-3m."]}, "run_times": {"this_property": ["Our DFT code, r²SCAN+rVV10 single point with density of states (5 atoms, 500 k-points, 2,312-point k-mesh for the density of states): 17 s on 16 vCPUs (AMD EPYC)."]}}